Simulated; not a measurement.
{"formula": "Sb2S3", "space_group": "C2/m", "property": "point defect", "of": {"defect": "Al on Sb's site", "site": ["Sb", "4i", 0.2461, 0, 0.6832]}, "method": {"name": "HSE06 supercell at one k-point, with the atoms held where r²SCAN+rVV10 left them after a search in PBEsol, and corrected for its size", "program": "VASP 6.6.1, with our DFT code for the band gap and the permittivities, and pydefect 0.10.1 for the correction", "known_error": "This sort of defect wasn't checked systematically, but donors' levels deeper than 0.1 eV were 0.3 eV from measured ones on average, and anion vacancies' 0.5 eV."}, "notes": ["Only the nearest neighbours are listed, so longer bonds may be left out.", "The remaining notes are on the crystal's structure and ground state.", "The gap in r²SCAN+rVV10 is typically 20 to 30% too narrow, by our tests."], "caution": "Some of these results are doubtful; see the notes after them.", "values": {"host_band_gap_eV": 1.76, "stable_charges": [0, -2], "further_charges_may_be_stable": true, "transition_levels": [{"charges": "0/-2", "above_valence_band_eV": 1.23, "below_conduction_band_eV": 0.53}]}, "structure": {"cell": {"a": 14.374, "b": 3.793, "c": 9.482, "beta": 97.82}, "sites": [["Sb", "4i", 0.0068, 0, 0.2928], ["Sb", "4i", 0.2461, 0, 0.6832], ["S", "4i", 0.1509, 0, 0.1715], ["S", "4i", 0.3533, 0, 0.5034], ["S", "4i", 0.4301, 0, 0.1468]], "relaxed_in": "r²SCAN+rVV10", "starting_structure": "a guess, made by putting other elements into another crystal's structure, and relaxing or resizing it with learned potentials"}, "ground_state": {"method": "r²SCAN+rVV10", "program": "our DFT code", "energy_above_hull_meV_per_atom": 41, "magnetic_order": "none"}, "notes_on_the_results": {"notes": ["Charges from 0 to −2 were calculated, in a supercell of 50 atoms whose images lie 9.5 Å apart. There, at one mean-value k-point, away from Γ, VASP relaxed ten defect structures with PBEsol, and then, with r²SCAN+rVV10, the best at each charge that the defect held. A relaxation stops, often at its first step in the second functional, once it is predicted to gain under 4 meV more in the first or 8 meV in the second, and that gain is counted. One that runs out of steps may have up to 50 meV left. The size correction (after Kumagai and Oba) uses a static permittivity of 7 to 92 by axis. Of two sites it is on the one that is lowest at a charge of −2, by 0.85 eV in PBEsol. Its other charges were started only there, and on another site its levels may differ.", "VASP then ran HSE06 on four of the defect's structures and on the perfect cell, with the atoms held. Those are the states that were stable in r²SCAN or might become so, and the hybrid hasn't tested any other charge. The valence-band top is the perfect cell's highest level, moved by r²SCAN's step from its k-point to the true top, and the gap of 1.8 eV is HSE06's by our DFT code. These values leave out spin–orbit coupling, which narrows the ground state's gap by 0.04 eV.", "As the Fermi level rises through the gap, the defect's charge goes from 0 to −2. (0/−2) lies 1.23 eV above the valence-band top and 0.53 eV below the conduction-band bottom. It takes more than one electron at once (negative U), and there the charge −1 lies 0.60 eV higher. No positive state was found to be stable in the gap.", "Counting from the valence-band top, the study from r²SCAN+rVV10's energies, in the same gap, has (0/−2) at 1.20 eV.", "At a charge of −2, it has 3 S at 2.25 to 2.33 Å and 1 Sb at 2.70 Å, where Sb had 5 S at 2.45 to 2.84 Å (of which 2 S are now 3.16 Å away), and lies 0.4 Å off the site, and one Sb atom has moved 1.3 Å towards the defect's site. At a charge of 0, it has 5 S at 2.22 to 2.46 Å, where Sb had 5 S at 2.45 to 2.84 Å, and lies 0.6 Å off the site.", "No run was made at a positive charge, since the search stops where PBEsol shows no level of the defect's own for more holes, so such a state isn't ruled out. Not every starting structure settled in the search for a distortion that traps a hole at a charge of −2, so a lower state at a charge of −1 may have been missed.", "The remaining notes are on the crystal's structure and ground state.", "Started from a learned potential's guess instead, DFT relaxes the crystal into another form, with space group C2/m and 24.91 Å³ per atom, which is 13 meV per atom lower.", "The crystal lies 41 meV per atom above another structure of this formula, one from the Materials Project in space group Pnma."]}, "run_times": {"this_property": ["Our DFT code, r²SCAN single point, 2 runs (10 atoms): 8 s (40 k-points) and 14 s (144 k-points) on 4 vCPUs (AMD EPYC).", "Our DFT code, r²SCAN single point with band energies (10 atoms, 40 k-points, bands at 98 k-points): 8 s on 16 vCPUs (AMD EPYC).", "Our DFT code, r²SCAN single point with band energies, 4 runs (10 atoms): from 8 s (40 k-points, bands at 10 k-points) to 21 s (80 k-points, bands at 4 k-points) on 4 vCPUs (AMD EPYC), summing to 55 s.", "Our DFT code, HSE06 single point with band energies (10 atoms, 60 k-points, bands at 6 k-points): 2.8 min on 16 vCPUs (AMD EPYC).", "Our DFT code, r²SCAN DFPT Γ-point phonons, permittivity and Born charges with their ground state (10 atoms, 108 k-points, further k-points of its own for the field's response): 50 s on 16 vCPUs (AMD EPYC).", "Our DFT code, r²SCAN DFPT Γ-point phonons with their ground state (10 atoms, 432 k-points): 79 s on 16 vCPUs (AMD EPYC).", "pydefect, finite-size charge corrections, 14 runs: 2 to 6 s each on 4 vCPUs (AMD EPYC), summing to 48 s.", "Its runs, timed or not, include those on the perfect crystal, and the semilocal search for the defect's structures."]}}